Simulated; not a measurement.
{"formula": "SrCa3Hf4O12", "space_group": "Pm", "property": "quasiparticle band gap", "method": {"name": "G₀W₀ from r²SCAN, without phonons or spin–orbit coupling, but for the values that name the coupling", "program": "dft", "known_error": "In our tests on 47 oxides of early transition metals, G₀W₀ from r²SCAN was nearly always too wide: by 0.3 eV on average against ten band gaps, and by 1.2 against 37 edges of absorption. With Ti, V or Cr that is probably partly because our basis is incomplete."}, "notes": ["For the gap with spin–orbit coupling, each band edge is moved as the coupling moves it in r²SCAN.", "Excitons absorb light below this gap: by some tens of meV in a covalent semiconductor, by up to several tenths of an eV in an oxide, and by 1 to 4 eV where molecular ions or separate groups, such as NO₂⁻ or VO₄³⁻, hold them.", "The DFT code gives the quasiparticle levels, and our own scripts extrapolate them in plane waves and k-points and interpolate them onto a denser mesh of k-points."], "values": {"band_gap_eV": 6.78, "gap_type": "direct", "valence_top_at": "Γ", "conduction_bottom_at": "Γ", "least_direct_gap_eV": 6.78, "numerical_error_eV": 0.09, "quasiparticle_weight_at_valence_top": 0.78, "quasiparticle_weight_at_conduction_bottom": 0.83, "gap_between_the_same_states_in_r²SCAN_eV": 4.97, "gap_between_the_same_states_with_bare_exchange_eV": 15.2, "band_gap_with_spin_orbit_eV": 6.71, "least_direct_gap_with_spin_orbit_eV": 6.71}, "structure": {"cell": {"a": 5.61, "b": 8.022, "c": 5.752, "beta": 89.91}, "sites": [["Sr", "1a", -0.0015, 0, -0.0039], ["Ca", "1a", 0.4754, 0, 0.5063], ["Ca", "1b", 0.4986, 0.5, 0.415], ["Ca", "1b", 0.9782, 0.5, 0.9064], ["Hf", "2c", 0.4884, 0.2531, 0.9591], ["Hf", "2c", 0.9896, 0.2522, 0.4565], ["O", "1a", 0.5664, 0, 0.9201], ["O", "1a", 0.8894, 0, 0.4405], ["O", "1b", 0.0891, 0.5, 0.4894], ["O", "1b", 0.3858, 0.5, 1.0015], ["O", "2c", 0.1965, 0.2093, 0.7491], ["O", "2c", 0.2914, 0.1982, 0.2582], ["O", "2c", 0.6947, 0.3063, 0.6648], ["O", "2c", 0.7904, 0.3024, 0.1591]], "relaxed_in": "r²SCAN", "starting_structure": "a calculated one from the Materials Project"}, "ground_state": {"method": "r²SCAN", "program": "dft", "energy_above_hull_meV_per_atom": 8, "band_gap_eV": 4.97, "band_gap_with_spin_orbit_eV": 4.89, "magnetic_order": "none"}, "notes_on_the_results": {"notes": ["On 27 k-points, with the screening and the empty bands cut off at 100 eV, G₀W₀'s gap is an unconverged 6.38 eV. Extrapolating the mesh, from 8 and 27 points, changes that by 0.00 eV. Extrapolating the basis, by runs with harder PAW files and cutoffs of up to 260 eV on a coarser mesh, and by a remainder that is fitted to higher cutoffs in small cells, changes it by +0.41 eV. The numerical error is about ±0.09 eV, mostly from the basis."]}, "run_times": {"this_property": ["G₀W₀@r²SCAN quasiparticle energies with their ground state, 4 runs (20 atoms): from 31 s (2 k-points, 696 bands, 100 eV screening cutoff) to 92 s (8 k-points, 696 bands, 100 eV screening cutoff) on 4 vCPUs (Intel Xeon), summing to 3.8 min.", "G₀W₀@r²SCAN quasiparticle energies with their ground state, 2 runs (20 atoms): 68 s (2 k-points, 2,573 bands, 260 eV screening cutoff) and 1.7 min (3×3×3 k-mesh, 696 bands, 100 eV screening cutoff) on 16 vCPUs (Intel Xeon).", "r²SCAN single point with band energies (20 atoms, 36 k-points, bands at 11 k-points): 33 s on 4 vCPUs (Intel Xeon).", "r²SCAN+SOC single point with band energies (20 atoms, 36 k-points, with a search for the band edges over many further k-points): 39 s on 16 vCPUs (Intel Xeon).", "Together these used 73 vCPU-minutes."]}}